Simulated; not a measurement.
{"formula": "La2Ni3Zn2", "space_group": "C2/m", "property": "electric field gradients and quadrupole couplings", "method": {"name": "r²SCAN", "program": "our DFT code", "known_error": "In our tests on 74 crystals, 83 quadrupole couplings of various elements lay typically 10% from the measured ones, and within 25% four times in five, though small ones can be far off."}, "notes": ["The gradients are for atoms at rest. Vzz is the tensor's principal value of largest size. A coupling is the size of eQVzz/h, for the isotope's tabulated quadrupole moment Q (Stone, IAEA, INDC(NDS)-0833, 2021). A site's number counts its element's sites in the structure's order."], "caution": "Some of these results are doubtful; see the notes after them.", "values": {"sites": {"La": {"Vzz_1e21_V_per_m2": -2.79, "asymmetry": 0.47, "Vzz_axis": "at 13° to its shortest bond (to Ni)", "isotope": "139La", "quadrupole_coupling_size_MHz": 13.9, "highest_NQR_line_MHz": 2.91}, "Ni1": {"Vzz_1e21_V_per_m2": 13.5, "asymmetry": 0.13, "isotope": "61Ni", "quadrupole_coupling_size_MHz": 53.0, "highest_NQR_line_MHz": 26.6}, "Ni2": {"Vzz_1e21_V_per_m2": -6.18, "asymmetry": 0.58, "isotope": "61Ni", "quadrupole_coupling_size_MHz": 24.2, "highest_NQR_line_MHz": 12.8}, "Zn": {"Vzz_1e21_V_per_m2": 10.3, "asymmetry": 0.66, "isotope": "67Zn", "quadrupole_coupling_size_MHz": 30.5, "highest_NQR_line_MHz": 8.54}}}, "structure": {"cell": {"a": 11.139, "b": 4.135, "c": 7.548, "beta": 126.87}, "sites": [["La", "4i", 0.2941, 0, 0.2949], ["Ni", "2a", 0, 0, 0], ["Ni", "4i", 0.0098, 0, 0.3431], ["Zn", "4i", 0.4837, 0, 0.8214]], "relaxed_in": "r²SCAN", "starting_structure": "a calculated one from the Alexandria database"}, "ground_state": {"method": "r²SCAN", "program": "our DFT code", "energy_above_hull_meV_per_atom": 43, "magnetic_order": "none"}, "notes_on_the_results": {"notes": ["The gradient at Ni1 and Ni2 is less sure than the known error says. In our repeats of gradients over 0.3 × 10²¹ V/m² that passed our other checks, our DFT code's and VASP's sizes differed by over a quarter at 17 of 48 sites of Ni and 12 of 44 of Ir, against 4% of all others.", "At Ni1, Ni2 and Zn, a coarser mesh of k-points may change the gradient by up to a quarter, or by 0.04 × 10²¹ V/m² where it is small."]}, "run_times": {"this_property": ["Our DFT code, r²SCAN single point with electric field gradients, 2 runs (7 atoms): 27 s (1,350 k-points) and 53 s (3,267 k-points) on 16 vCPUs (AMD EPYC)."]}}